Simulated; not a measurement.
{"step": "CH3CH2CH2CH2* → CH3CH2CH2CH* + H*", "face": "Pt(111)", "about": "Part of a network of reactions for the thermal atomic layer deposition of Pt on itself. The slab was cut from the crystal at rev-vdW-DF2's lattice (a = 3.954 Å), and is 6.8 Å thick, with its lowest 50% of atoms held. In rev-vdW-DF2's tests of this slab with Cl, CO and an adatom, a finer k-mesh than the energies' moved an energy of adsorption by up to 0.02 eV (1.5%), a wider cell (where the site was the same) by 0.03 eV (1.7%), and more held layers by 0.04 eV (2.7%), where the percentages are of those energies' mean size.", "method": "Plane-wave PAW DFT in our DFT code. rev-vdW-DF2 made the structures and vibrations, from starts that learned potentials proposed, and r²SCAN+rVV10, optB88-vdW and RPBE are single points on those structures. optB88-vdW is close kin to rev-vdW-DF2, so their agreement shows little, and RPBE has no dispersion, so it binds large fragments too weakly. A star marks what is adsorbed. Each fragment is alone in its cell on a clean face, where a film that grows is crowded and rough. Energies are electronic, with no zero-point energy unless they say so. The slab is Pt76, with its lowest 38 atoms held, in a cell of 1.29 nm² by 25 Å, with a dipole correction. Its k-mesh is 2×2 shifted for structures and 3×3 shifted for energies, which are extrapolated from a Gaussian smearing of 0.2 eV. Each energy had a search for lower electronic states. rev-vdW-DF2's also tested for a magnet, and the other methods have spin only where it found one. Wavenumbers are with the slab held still, so by the reduced mass the stretch of a bond to one of its atoms is too low, by up to about half where that atom is much the lighter. Reactants and products are each at their lowest found, and apart, from runs that aren't among those timed here. Atoms count as bonded within 1.22 times the sum of their covalent radii plus 0.1 Å, and hollows of different stacking aren't told apart.", "search": "The learned potential PET-MAD began 18 scans and 40 guesses with the bonds half made, and refined the lowest, which it also tried at 24 other places. Another learned potential climbed from 32 copies of the lowest tops. DFT tried 3 of the lowest paths, and a lower one may exist. Moves between sites and conformers are taken to be faster than the step. One calculator jumped between all these structures, which is the likely cause of any warning on its trajectory's energy.", "known_errors": ["Against 15 barriers of small molecules on Ru, Rh, Ir and NiAl, derived from measurements (three are those of functionals that match molecular beams, one of them RPBE), the mean absolute error was 0.41 eV (46% of the mean size) in rev-vdW-DF2, 0.50 (55%) in r²SCAN+rVV10, 0.35 (39%) in optB88-vdW and 0.16 (18%) in RPBE. On average rev-vdW-DF2 put the 7 from the gas 0.56 eV (77%) too low, the 5 splittings on the surface 0.29 eV (31%) too low and the 3 recombinations 0.28 eV (22%) too high. In rev-vdW-DF2, 29 differences between them of over 0.2 eV (0.87 on average) were 58% off, and 86% had the right sign. So rev-vdW-DF2 missed our pass mark (0.2 eV and 25%, with differences under 50% off and 85% right in sign). RPBE met it. Trends between faces are barely tested. No measured case had a halogen, a precursor or a large ligand, or was on Mo or a silicide.", "A random 162 steps were searched again on PET-MAD alone, about three times as hard and from another seed. In rev-vdW-DF2 its top was over 0.1 eV lower (about 14% of a typical barrier) in 24, and that much higher in 11. Only 10 of the lower ones were converged saddles that lead to the products, and those were at most 0.5 eV lower.", "As a test of the program alone, VASP made r²SCAN+rVV10 single points on the same structures for 1099 steps of smaller fragments without spin. Its barriers differed from our DFT code's by a mean 0.004 eV (0.6% of their mean size), and by at most 0.03."], "outcome": "The top is a saddle that was converged on DFT's forces, with a negative curvature along its mode. DFT relaxations from its two sides gave the structures before and after it. Those could stop at 0.05 eV/Å, so either may be a shelf and no true minimum.", "top_above_the_reactants_eV": {"rev-vdW-DF2": 0.71, "r²SCAN+rVV10": 0.65, "optB88-vdW": 0.84, "RPBE": 0.78, "range": "0.19 eV, 26% of their mean size (0.19 eV without RPBE)"}, "reaction_energy_eV": {"rev-vdW-DF2": 0.01, "r²SCAN+rVV10": -0.1, "optB88-vdW": 0.15, "RPBE": 0.07, "range": "0.25 eV, of values near zero (0.25 eV without RPBE)", "signs": "differ"}, "rates": {"about": "By transition-state theory, at kT/h over the highest in free energy of the top and the two sides, with no tunnelling, diffusion or count of equivalent paths. Where two fragments meet, a constant is per site, and is to be multiplied by both coverages. The adsorbate's atoms vibrate harmonically on a rigid slab, with imaginary modes and those under 50 cm⁻¹ raised to that, which understates the entropy of what is loosely bound.", "°C": [200, 300, 400], "forward": {"rev-vdW-DF2_zero_point_change_to_the_top_eV": -0.12, "rev-vdW-DF2_prefactor_over_the_top_at_300_°C_per_s": "6.6e+12", "log10_rate_constant_per_s": {"rev-vdW-DF2": [6.4, 7.6, 8.4], "r²SCAN+rVV10": [7.0, 8.1, 8.8], "optB88-vdW": [5.1, 6.5, 7.5], "RPBE": [5.7, 7.0, 7.9], "range": [1.9, 1.6, 1.3], "range_without_RPBE": [1.9, 1.6, 1.3]}}, "backward": {"rev-vdW-DF2_zero_point_change_to_the_top_eV": 0.03, "rev-vdW-DF2_prefactor_over_the_top_at_300_°C_per_s": "1.0e+13", "log10_rate_constant_per_s": {"rev-vdW-DF2": [5.2, 6.6, 7.6], "r²SCAN+rVV10": [4.6, 6.1, 7.2], "optB88-vdW": [5.3, 6.7, 7.7], "RPBE": [5.1, 6.5, 7.5], "range": [0.7, 0.6, 0.5], "range_without_RPBE": [0.7, 0.6, 0.5]}}}, "in_rev-vdW-DF2": {"apart": {"CH3CH2CH2CH2*": "C to 1 Pt", "CH3CH2CH2CH*": "C to 2 Pt", "H*": "H to 3 Pt"}, "along_the_path": {"before": {"eV_against_the_top_on_the_structures_mesh": -0.71, "parting_C1–H3_Å": 1.1, "bonded": "C to 1 Pt"}, "top": {"eV_against_the_top_on_the_structures_mesh": 0.0, "parting_C1–H3_Å": 1.51, "bonded": "C to 2 Pt; H to 1 Pt"}, "after": {"eV_against_the_top_on_the_structures_mesh": -0.61, "parting_C1–H3_Å": 2.99, "bonded": "C to 2 Pt; H to 2 Pt"}}, "at_the_top": {"bonds_to_the_slab_Å": {"C1–Pt(s)": [2.06, 2.23], "H3–Pt(s)": [1.62]}, "own_bonds_Å": {"C1–C4": 1.52, "C4–C7": 1.53, "C7–C10": 1.53}, "bader_charge_e": 0.1, "bader_charges_e": {"C1": -0.15, "C4": 0.04, "C7": 0.05, "C10": 0.03}, "work_function_eV": {"clean": 5.95, "with_it": 5.23}, "d_band_centre_of_the_bonded_atoms_when_clean_eV": -2.18, "largest_move_of_a_slab_atom_Å": 0.17, "wavenumbers_cm-1": "712i 37 57 89 131 176 227 256 338 424 513 546 712 834 880 978 996 1025 1056 1069 1171 1219 1250 1263 1307 1364 1382 1421 1446 1450 1984 2700 2892 2902 2938 2943 2953 2999 3016", "structure_Å": "C1 0.00 0.00 1.77; H2 -0.93 -0.23 2.31; H3 -0.33 1.48 1.78; C4 1.20 0.04 2.70; H5 2.12 0.38 2.15; H6 1.04 0.82 3.48; C7 1.48 -1.30 3.37; H8 0.61 -1.60 3.98; H9 1.60 -2.07 2.59; C10 2.74 -1.24 4.24; H11 2.66 -0.48 5.02; H12 2.93 -2.21 4.72; H13 3.62 -1.00 3.62; Pt(s) 0.07 -1.26 0.13; Pt(s) -0.28 1.52 0.16"}}, "run_times": ["a search for a fragment's poses with the learned potential PET-MAD (89 atoms): 577 s on 16 vCPUs (AMD EPYC).", "a search for a step's saddles with the learned potential PET-MAD (89 atoms): 1,400 s on 16 vCPUs (Intel Xeon).", "rev-vdW-DF2 search for a saddle and its ends in our DFT code, with the learned potential PET-MAD choosing the steps (89 atoms): 2,341 s on 16 vCPUs (Intel Xeon).", "rev-vdW-DF2 relaxation of a slab in our DFT code (76 atoms): 85 s on 16 vCPUs (Intel Xeon).", "rev-vdW-DF2 single point on a slab in our DFT code, with a search for lower electronic states, 3 runs (76 to 89 atoms): 26 to 839 s each on 16 vCPUs (AMD EPYC, Intel Xeon).", "r²SCAN+rVV10 single point on a slab in our DFT code, with a search for lower electronic states, 2 runs (76 to 89 atoms): 201 to 468 s each on 16 vCPUs (AMD EPYC, Intel Xeon).", "optB88-vdW single point on a slab in our DFT code, with a search for lower electronic states, 2 runs (76 to 89 atoms): 106 to 165 s each on 16 vCPUs (AMD EPYC).", "RPBE single point on a slab in our DFT code, with a search for lower electronic states, 2 runs (76 to 89 atoms): 70 to 88 s each on 16 vCPUs (AMD EPYC, Intel Xeon).", "searches for saddles and their ends with a learned potential, and not DFT (89 atoms): 26 s on one shared H100.", "rev-vdW-DF2 force constants of an adsorbate by finite differences in our DFT code, 3 runs (89 atoms): 492 to 1,041 s each on 16 vCPUs (AMD EPYC, Intel Xeon)."]}